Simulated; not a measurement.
{"formula": "C12H14CdI2N2", "space_group": "C2/c", "property": "Bader charges", "method": {"name": "r²SCAN+rVV10, with Bader's analysis of the density", "program": "our DFT code", "known_error": "In our tests on over 100 crystals, our DFT code's and VASP's mean charges of an element differed by 0.01 e in the median, and by about 0.3 e at most, in perchlorates, where our DFT code's match a calculation with all the electrons."}, "notes": ["Sites are numbered by element in the order of the structure's list, and are given only where an element's atoms differ by 0.05 e or more.", "A Bader charge is not an oxidation state: in a salt it's usually smaller, and in an alloy it also counts how the atoms share the space.", "Our own script averages the atoms' charges, and gives any maximum of the density on a bond between two like atoms of a non-metal or metalloid to those atoms.", "The values leave out spin–orbit coupling.", "The remaining notes are on the crystal's structure and ground state.", "In a crystal of molecules, the gap in r²SCAN+rVV10 was typically 35 to 45% narrower than by G₀W₀ in our tests."], "values": {"mean_charges_e": {"N": -1.2, "H": 0.16, "Cd": 1.0, "C": 0.02, "I": -0.58}, "charges_of_unlike_sites_e": {"H1": 0.43, "H2": 0.43, "H3": 0.06, "H4": 0.05, "H5": 0.06, "H6": 0.06, "H7": 0.05, "C1": 0.3, "C2": -0.05, "C3": -0.02, "C4": -0.04, "C5": -0.03, "C6": -0.04}, "mean_basin_volumes_Å3": {"N": 12.9, "H": 6.1, "Cd": 19.6, "C": 11.0, "I": 52.2}}, "structure": {"cell": {"a": 25.111, "b": 4.888, "c": 13.505, "beta": 115.91}, "sites": [["N", "8f", 0.0704, 0.2254, 0.2086], ["H", "8f", 0.0518, 0.2555, 0.1254], ["H", "8f", 0.0789, 0.4127, 0.2454], ["H", "8f", 0.0892, 0.1829, 0.5981], ["H", "8f", 0.1662, 0.2742, 0.3987], ["H", "8f", 0.1783, 0.4755, 0.6631], ["H", "8f", 0.2375, 0.1077, 0.1548], ["H", "8f", 0.2438, 0.4846, 0.0369], ["Cd", "4e", 0, 1.03, 0.25], ["C", "8f", 0.1229, 0.0635, 0.2447], ["C", "8f", 0.1258, 0.1479, 0.6783], ["C", "8f", 0.1695, 0.1103, 0.3476], ["C", "8f", 0.1762, 0.3109, 0.7149], ["C", "8f", 0.2197, 0.0529, 0.8831], ["C", "8f", 0.2233, 0.2642, 0.8173], ["I", "8f", 0.0604, 0.3338, 0.9249]], "relaxed_in": "r²SCAN+rVV10", "starting_structure": "a measured one from the Crystallography Open Database"}, "ground_state": {"method": "r²SCAN+rVV10", "program": "our DFT code", "energy_above_hull_meV_per_atom": 132, "magnetic_order": "none"}, "run_times": {"this_property": ["Our DFT code, r²SCAN+rVV10 single point with Bader charges (62 atoms, 60 k-points): 50 s on 16 vCPUs (Intel Xeon)."]}}